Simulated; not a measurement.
{"formula": "GeO2", "space_group": "P4_2/mnm", "property": "the elastic constants, and the bulk, shear and Young's moduli", "method": {"name": "small strains, starting from the crystal as relaxed in r²SCAN+rVV10", "program": "our DFT code", "run_in": "r²SCAN+rVV10", "as_run": ["Our DFT code strained the relaxed crystal, in r²SCAN+rVV10."], "in_general": "The cell is strained slightly along each independent direction, its atoms are relaxed, and the elastic constants are read from the stresses, in the ground state's own method and magnetic order. The moduli are Hill's means for a dense polycrystal at 0 K. They say how a perfect crystal gives at first, and nothing of when it yields or breaks. Our DFT code, VASP or ABINIT gives the forces and stresses, and our own scripts fit the constants to them. Outside our DFT code they also relax the atoms, and they correct VASP's stress for its cutoff."}, "notes": ["Our DFT code strained the relaxed crystal, in r²SCAN+rVV10."], "structure": {"cell": {"a": 4.397, "c": 2.869}, "sites": [["Ge", "2a", 0, 0, 0], ["O", "4f", 0.3057, 0.3057, 0]], "relaxed_in": "r²SCAN+rVV10", "starting_structure": "a measured one from the Crystallography Open Database"}, "values": {"bulk_modulus_in_GPa": 259, "shear_modulus_in_GPa": 150, "Young's_modulus_in_GPa": 376}, "notes_on_the_results": {"notes": ["Elastic constants in GPa (atoms relaxed under strains of about 1%, x along a and y in the plane of a and b): C₁₁ = 336, C₁₂ = 199, C₁₃ = 183, C₃₃ = 591, C₄₄ = 161, C₆₆ = 268.", "A polycrystal, by Hill's mean: bulk modulus 259 GPa, shear modulus 150 GPa, Young's modulus 376 GPa, Poisson's ratio 0.26."]}, "run_times": {"this_calculation": ["Our DFT code, r²SCAN+rVV10 relaxation in a fixed cell for the elastic constants, 2 runs (6 atoms, 320 k-points): 6 s (3 steps) and 11 s (4 steps) on 16 vCPUs (AMD EPYC).", "Our DFT code, r²SCAN+rVV10 relaxation in a fixed cell for the elastic constants, 2 runs (6 atoms, 320 k-points, 3 steps): 9 to 17 s each on 4 vCPUs.", "Together these used 6.3 vCPU-minutes."]}}